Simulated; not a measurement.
{"fragment": "Mo(NH3)(CO)5", "formula": "MoC5H3NO5", "face": "β-Mo₂N(001)", "about": "Part of a network of reactions for the thermal atomic layer deposition of Mo2N on itself. The slab was cut from the crystal at rev-vdW-DF2's lattice (a = 4.244, c = 7.987 Å), and is 10.3 Å thick, with its lowest 67% of atoms held and Mo and N outermost. In rev-vdW-DF2 it had the lowest surface energy of 12 endings with the film's own formula, of 8 low-index faces that aren't polar, each in its smallest cell. In rev-vdW-DF2's tests of this slab with Cl, CO and an adatom, a finer k-mesh than the energies' moved an energy of adsorption by up to 0.03 eV (1.3%), a wider cell (where the site was the same) by 0.01 eV (0.4%), and more held layers by 0.01 eV (0.6%), where the percentages are of those energies' mean size. In rev-vdW-DF2 3.5% of the bulk crystal's phonon modes are imaginary, down to 125i cm⁻¹, so it may distort, though this slab didn't. By that functional's static energies this ending would take up more N wherever the film is stable, so a lone fragment here binds to a face that would probably be partly covered. Vibrations are taken on a rigid slab, so by the reduced mass the stretch of a bond to one of its N, other than H's, can be a quarter or more too low. The film is taken to be this form of the crystal, though it may grow in another, or be amorphous.", "method": "Plane-wave PAW DFT. rev-vdW-DF2 made the structures and vibrations, from starts that learned potentials proposed, and r²SCAN+rVV10, optB88-vdW and RPBE are single points on those structures. optB88-vdW is close kin to rev-vdW-DF2, so their agreement shows little, and RPBE has no dispersion, so it binds large fragments too weakly. A star marks what is adsorbed. Each fragment is alone in its cell on a clean face, where a film that grows is crowded and rough. Energies are electronic, with no zero-point energy unless they say so. The slab is Mo108N54, with its lowest 108 atoms held, in a cell of 1.62 nm² by 30 Å, with a dipole correction. Its k-mesh is 2×2 shifted for structures and 2×2 shifted for energies, which are extrapolated from a Gaussian smearing of 0.2 eV. Each energy had a search for lower electronic states. rev-vdW-DF2's also tested for a magnet, and the other methods have spin only where it found one. Free molecules and solids were relaxed in rev-vdW-DF2 too, in cells and meshes of their own, and each method has one cutoff for them and the slab. Atoms count as bonded within 1.22 times the sum of their covalent radii plus 0.1 Å, and hollows of different stacking aren't told apart. Wavenumbers are with the slab held still, so by the reduced mass the stretch of a bond to one of its atoms is too low, by up to about half where that atom is much the lighter.", "search": "The learned potential PET-MAD relaxed 112 starts, which were made by docking it at random sites. It then tried 96 changes to the lowest. Another learned potential relaxed 144 more starts. DFT relaxed 4 of the proposed structures.", "known_errors": ["Against 9 binding energies of H, O and small molecules on Ru, Rh and Ir, derived from measurements, the mean absolute error was 0.33 eV (29% of the mean size) in rev-vdW-DF2, 0.49 (43%) in r²SCAN+rVV10, 0.33 (29%) in optB88-vdW and 0.29 (25%) in RPBE. In rev-vdW-DF2, all of them were too strong. RPBE's error is mostly that of NH₃ and two alkanes, which it binds too weakly or not at all. In rev-vdW-DF2, 7 differences between them of over 0.2 eV (0.61 on average) were 25% off, and 100% had the right sign. So rev-vdW-DF2 missed our pass mark (0.2 eV and 25%, with differences under 50% off and 85% right in sign). Trends between faces are barely tested. No measured case had a halogen, a precursor or a large ligand, or was on Mo or a compound.", "In all 26 whole reactions that were checked against tabulated enthalpies (of metal halides, carbonyls and RuO₄), all four methods put the way from the gaseous precursor to the film too far uphill, by a mean 1.6 to 1.9 eV a molecule (47% to 57% of the mean size). Their spread doesn't show this error, and how it's shared among the steps is unknown.", "A random 75 early fragments were searched again, about three times as hard and from another seed. In rev-vdW-DF2 that found a state over 0.1 eV lower (3% of a mean formation energy) in 6 of them, by at most 0.8 eV. The larger ones among them had had about 50 to 65 starts on PET-MAD, where later ones have 112."], "first_starts_that_became_something_else_on_PET-MAD": {"Mo(NH3)(CO)4* + CO*": 36, "Mo(NH3)(CO)3* + 2 CO*": 8, "Mo(OCCO)(NH3)(CO)3*": 4}, "formation_energy_eV": {"reaction": "Mo(solid) + 5 CH4(g) + 5 H2O(g) + NH3(g) → Mo(NH3)(CO)5* + 15 H2(g)", "rev-vdW-DF2": 5.28, "r²SCAN+rVV10": 6.07, "optB88-vdW": 4.73, "RPBE": 8.35, "range": "3.62 eV, 59% of their mean size (1.34 eV without RPBE)", "signs": "agree"}, "in_rev-vdW-DF2": {"bonded": "Mo to 1 Mo; C to 2 Mo (×2); O to 2 Mo (×2); O to 1 Mo", "bonds_to_the_slab_Å": {"Mo1–Mo(s)": [2.88], "C2–Mo(s)": [2.12, 2.15], "O3–Mo(s)": [2.14, 2.34], "O5–Mo(s)": [2.2], "C10–Mo(s)": [2.12, 2.15], "O11–Mo(s)": [2.14, 2.34]}, "own_bonds_Å": {"Mo1–C2": 2.31, "C2–O3": 1.36, "Mo1–C4": 1.9, "C4–O5": 1.22, "Mo1–C6": 2.01, "C6–O7": 1.16, "Mo1–C8": 2.01, "C8–O9": 1.16, "Mo1–C10": 2.31, "C10–O11": 1.36, "Mo1–N12": 2.37}, "bader_charge_e": -2.41, "bader_charges_e": {"Mo1": 1.4, "C2": -0.18, "O3": -1.11, "C4": 0.49, "O5": -1.2, "C6": 0.82, "O7": -1.12, "C8": 0.82, "O9": -1.12, "C10": -0.19, "O11": -1.11, "N12": -1.03}, "work_function_eV": {"clean": 4.16, "with_it": 4.49}, "d_band_centre_of_the_bonded_atoms_when_clean_eV": -0.31, "largest_move_of_a_slab_atom_Å": 0.38, "wavenumbers_cm-1": "29 41 50 62 65 78 102 135 138 156 180 238 249 266 313 334 340 348 359 401 407 425 432 445 476 481 493 495 513 536 539 572 597 626 1018 1025 1166 1576 1591 1608 1934 1971 3328 3426 3461", "poses_and_their_eV_above_it_on_the_structures_mesh": [["Mo to 1 Mo; C to 2 Mo (×2); O to 2 Mo (×2); O to 1 Mo", 0.0], ["Mo to 2 Mo; C to 3 Mo; O to 2 Mo; C to 4 Mo; O to 1 Mo (×2)", 0.15]], "structure_Å": "Mo1 0.00 0.00 2.45; C2 1.68 0.77 1.07; O3 2.58 1.74 1.35; C4 0.01 -1.87 2.08; O5 0.00 -3.05 1.80; C6 -1.45 -0.30 3.82; O7 -2.28 -0.48 4.60; C8 1.45 -0.27 3.81; O9 2.30 -0.44 4.59; C10 -1.69 0.77 1.07; O11 -2.59 1.74 1.35; N12 -0.03 2.28 3.09; H13 0.02 2.39 4.11; H14 0.76 2.80 2.69; H15 -0.89 2.74 2.77; Mo(s) 0.00 1.03 -0.24; Mo(s) 2.16 -0.88 -0.18; Mo(s) 4.15 1.13 -0.27; Mo(s) 2.14 3.11 -0.23; Mo(s) 0.00 -3.17 -0.40; Mo(s) -2.17 -0.88 -0.18; Mo(s) -4.16 1.13 -0.27; Mo(s) -2.15 3.11 -0.23"}, "run_times": ["a search for a fragment's poses with the learned potential PET-MAD (177 atoms): 3,627 s on 16 vCPUs (Intel Xeon).", "relaxations with a learned potential, and not DFT (177 atoms): 60 s on one shared H100.", "rev-vdW-DF2 relaxation of a slab, 5 runs (162 to 177 atoms): 446 to 2,530 s each on 16 vCPUs (AMD EPYC, Intel Xeon).", "rev-vdW-DF2 single point on a slab, with a search for lower electronic states, 3 runs (162 to 177 atoms): 199 to 999 s each on 16 vCPUs (AMD EPYC, Intel Xeon).", "r²SCAN+rVV10 single point on a slab, with a search for lower electronic states, 2 runs (162 to 177 atoms): 447 to 519 s each on 16 vCPUs (AMD EPYC, Intel Xeon).", "optB88-vdW single point on a slab, with a search for lower electronic states, 2 runs (162 to 177 atoms): 121 to 365 s each on 16 vCPUs (AMD EPYC, Intel Xeon).", "RPBE single point on a slab, with a search for lower electronic states, 2 runs (162 to 177 atoms): 101 to 180 s each on 16 vCPUs (Intel Xeon).", "rev-vdW-DF2 force constants of an adsorbate by finite differences in the DFT code, 3 runs (177 atoms): 1,579 to 1,915 s each on 16 vCPUs (AMD EPYC)."]}